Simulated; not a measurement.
{"formula": "ScTa5Ru6", "space_group": "Cmmm", "property": "orbital make-up of the electronic states", "method": {"name": "r²SCAN, with Löwdin's projections of the states", "program": "our DFT code", "known_error": "In our tests on 61 crystals, our DFT code and VASP agreed within 0.05 eV on a centre and 1 point on a share nine times in ten, but another choice of orbitals often changes a share by 10 to 60% of itself, and typically moves a centre by 0.1 eV, or by 0.3 for an early metal's d and 0.7 for a metal's p."}, "notes": ["Our DFT code projects the states on free atoms' orbitals, made orthogonal by Löwdin's method, and our own script averages over energy, so counts and shares are approximate.", "A shell's centre is the mean energy of the middle 80% of its filled states, over all its element's atoms, and its marks are the means around their 10% and 90% points. Its count includes its share of the bonds, so a formally empty shell has one too.", "Energies are from the Fermi level, and states are counted down to −12 eV, or −17 for Sc 3d and Ta 5d. A shell may have gaps between its marks, so its centre is a mean and needn't be a level. Weight in a distant band can pull a mark far out, and the centre too.", "Densities of states are of both spins, and are converged to about 5%, except beside narrow peaks and in dips. Those at the Fermi level are averaged over about 0.1 eV, so beside a steep edge they take in its tail.", "The rest of the states lies in shells that aren't named, such as most elements' outer s, or in no orbital, as between the atoms. Most metals' empty p shells aren't projected on, so their neighbours' counts and shares take in part of that weight.", "The d shell of Sc is wide enough to take in part of the neighbours' states, so its weight in the filled states and at the Fermi level can be too high.", "These states are calculated without spin–orbit coupling, which would split Ta 5d.", "The remaining notes are on the crystal's structure and ground state.", "The magnetic orders were compared without spin–orbit coupling, which is strong on Ru, and can change which is lowest."], "caution": "The crystal's structure or ground state is in some doubt; see the notes after the results.", "structure": {"cell": {"a": 4.483, "b": 13.47, "c": 6.274}, "sites": [["Sc", "2a", 0, 0, 0], ["Ta", "2d", 0, 0, 0.5], ["Ta", "4i", 0, 0.3323, 0], ["Ta", "4j", 0, 0.3319, 0.5], ["Ru", "4l", 0, 0.5, 0.2529], ["Ru", "8n", 0, 0.1664, 0.2509]], "relaxed_in": "r²SCAN", "starting_structure": "a calculated one from the Alexandria database"}, "values": {"filled_shells": {"Sc 3d": {"electrons_per_atom": 1.8, "centre_eV": -3.23, "lower_mark_eV": -5.4, "upper_mark_eV": -1.3}, "Ta 5d": {"electrons_per_atom": 3.8, "centre_eV": -3.71, "lower_mark_eV": -5.6, "upper_mark_eV": -1.1}, "Ru 4d": {"electrons_per_atom": 7.3, "centre_eV": -3.6, "lower_mark_eV": -5.4, "upper_mark_eV": -1.8}}, "states_at_the_fermi_level_per_eV_per_atom": 0.81, "mean_states_per_eV_per_atom_in_ranges_from_the_fermi_level": {"−1.5 to 0 eV": 0.33, "−0.3 to 0 eV": 0.62, "0 to 0.3 eV": 1.09, "0 to 1.5 eV": 1.4}, "shares_at_the_fermi_level_percent": {"Ta 5d": 45, "Ru 4d": 44, "Sc 3d": 2, "the rest": 8}, "states_at_the_fermi_level_per_eV_per_atom_of_its_element": {"Sc 3d": 0.24, "Ta 5d": 0.88, "Ru 4d": 0.72}}, "ground_state": {"method": "r²SCAN", "program": "our DFT code", "energy_above_hull_meV_per_atom": 62, "magnetic_order": "ferromagnetic", "kind_of_order_is_decided_in_this_method": false}, "notes_on_the_results": {"notes": ["Within 1.5 eV of the Fermi level the density of states, per eV and atom and averaged over about 0.1 eV, is highest (1.67) at +0.55 eV. Within 1.5 eV of the Fermi level it is lowest (0.19) at −0.90 eV.", "The remaining notes are on the crystal's structure and ground state.", "The magnetic order is undecided, since the lowest states are too close to rank with confidence. DFT often gives a metal weak moments that the real one lacks, so this one's may not be real."]}, "run_times": {"this_property": ["Our DFT code, r²SCAN single point with density of states (12 atoms, 384 k-points, 2,816-point k-mesh for the density of states, spin-polarised): 98 s on 16 vCPUs (AMD EPYC)."]}}